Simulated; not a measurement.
{"formula": "YSc2Au4Zn", "space_group": "R-3m", "property": "Bader charges", "method": {"name": "r²SCAN, with Bader's analysis of the density", "program": "our DFT code", "known_error": "In our tests on over 100 crystals, our DFT code's and VASP's mean charges of an element differed by 0.01 e in the median, and by about 0.3 e at most, in perchlorates, where our DFT code's match a calculation with all the electrons."}, "notes": ["Sites are numbered by element in the order of the structure's list, and are given only where an element's atoms differ by 0.05 e or more.", "A Bader charge is not an oxidation state: in a salt it's usually smaller, and in an alloy it also counts how the atoms share the space.", "Our own script averages the atoms' charges, and gives any maximum of the density on a bond between two like atoms of a non-metal or metalloid to those atoms.", "Electrons between the atoms, as in an electride, count as an atom's unless the density has a maximum there.", "The values leave out spin–orbit coupling."], "structure": {"cell": {"a": 4.681, "c": 24.827}, "sites": [["Y", "3a", 0, 0, 0], ["Sc", "6c", 0, 0, 0.2392], ["Au", "6c", 0, 0, 0.1228], ["Au", "6c", 0, 0, 0.3916], ["Zn", "3b", 0, 0, 0.5]], "relaxed_in": "r²SCAN", "starting_structure": "a calculated one from the Alexandria database"}, "values": {"mean_charges_e": {"Y": 1.8, "Sc": 1.65, "Au": -1.36, "Zn": 0.34}, "charges_of_unlike_sites_e": {"Au1": -1.24, "Au2": -1.48}, "mean_basin_volumes_Å3": {"Y": 15.2, "Sc": 10.9, "Au": 26.6, "Zn": 13.7}}, "ground_state": {"method": "r²SCAN", "program": "our DFT code", "energy_above_hull_meV_per_atom": 78, "magnetic_order": "none"}, "run_times": {"this_property": ["Our DFT code, r²SCAN single point with Bader charges (8 atoms, 578 k-points): 19 s on 4 vCPUs (AMD EPYC)."]}}